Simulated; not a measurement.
{"series": "Ions by the loss of X from MnX, in the gas", "what_changes": "the ligand X", "about": "These values are gathered from the members' own records, and the series may have further members that aren't given here. A pair of members is compared in the methods that have both. The methods disagree on it if two put it in opposite orders, each by more than any stated margin, and it's otherwise too close to tell if one is within that margin. Signs are counted likewise. A percentage is null where the mean size is within the margin. Agreement between methods doesn't show that they're right.", "quantities": [{"quantity": "the threshold at 0 K of dissociative attachment, with the electron on what is lost, in eV", "methods_and_checks": ["A threshold is the least energy that an electron has to bring for the parts at rest, with no barrier or resonance calculated, and a negative one means that the step gives out energy. Single points in PySCF, in a triple-zeta basis with diffuse functions (quadruple zeta for CCSD(T)), on ωB97X-D3(BJ) structures, with a shared spin–orbit shift and, unless the value is vertical, zero-point energy. A member may never have been made. Each ion has the lowest form that any start reached. Other isomers weren't searched for, and may lie lower. Thresholds of attachment aren't checked against measurements."], "members": [{"member": "e⁻ + MnCp → Mn + Cp⁻ (X = Cp)", "ωB97M-V": 0.4, "PBE0-D3(BJ)": 0.86, "r²SCAN-D4": 1.18, "B2GP-PLYP-D3(BJ)": 0.52, "CCSD(T)": 0.72}, {"member": "e⁻ + Mn(MeCp) → Mn + MeCp⁻ (X = MeCp, methylcyclopentadienyl)", "ωB97M-V": 0.47, "PBE0-D3(BJ)": 0.93, "r²SCAN-D4": 1.24, "B2GP-PLYP-D3(BJ)": 0.59, "CCSD(T)": 0.81}, {"member": "e⁻ + Mn(EtCp) → Mn + EtCp⁻ (X = EtCp, ethylcyclopentadienyl)", "ωB97M-V": 0.42, "PBE0-D3(BJ)": 0.88, "r²SCAN-D4": 1.18, "B2GP-PLYP-D3(BJ)": 0.55, "CCSD(T)": 0.77}, {"member": "e⁻ + Mn(allyl) → Mn + allyl⁻ (X = allyl, allyl)", "ωB97M-V": 0.38, "PBE0-D3(BJ)": 0.88, "r²SCAN-D4": 1.2, "B2GP-PLYP-D3(BJ)": 0.49, "CCSD(T)": 0.63}, {"member": "e⁻ + MnH → Mn + H⁻ (X = H)", "note": "The methods disagree on the spin of MnH: the quintet is lower in ωB97M-V, by up to 0.09 eV. The relaxed MnH is taken as the septet in every method.", "ωB97M-V": 0.68, "PBE0-D3(BJ)": 1.17, "r²SCAN-D4": 1.35, "B2GP-PLYP-D3(BJ)": 0.93, "CCSD(T)": 0.84}, {"member": "e⁻ + MnMe → Mn + CH3⁻ (X = Me)", "note": "The methods disagree on the spin of MnMe: the quintet is lower in ωB97M-V, by up to 0.18 eV. The relaxed MnMe is taken as the septet in every method.", "ωB97M-V": 1.13, "PBE0-D3(BJ)": 1.62, "r²SCAN-D4": 1.79, "B2GP-PLYP-D3(BJ)": 1.27, "CCSD(T)": 1.27}, {"member": "e⁻ + MnF → Mn + F⁻ (X = F)", "ωB97M-V": 1.07, "PBE0-D3(BJ)": 1.52, "r²SCAN-D4": 1.88, "B2GP-PLYP-D3(BJ)": 1.15, "CCSD(T)": 1.27}, {"member": "e⁻ + MnCl → Mn + Cl⁻ (X = Cl)", "ωB97M-V": -0.26, "PBE0-D3(BJ)": 0.23, "r²SCAN-D4": 0.52, "B2GP-PLYP-D3(BJ)": -0.1, "CCSD(T)": -0.06}, {"member": "e⁻ + MnBr → Mn + Br⁻ (X = Br)", "ωB97M-V": -0.56, "PBE0-D3(BJ)": -0.07, "r²SCAN-D4": 0.2, "B2GP-PLYP-D3(BJ)": -0.38, "CCSD(T)": -0.39}, {"member": "e⁻ + MnI → Mn + I⁻ (X = I)", "ωB97M-V": -0.96, "PBE0-D3(BJ)": -0.45, "r²SCAN-D4": -0.2, "B2GP-PLYP-D3(BJ)": -0.73, "CCSD(T)": -0.79}, {"member": "e⁻ + Mn(OH) → Mn + OH⁻ (X = OH, hydroxo)", "ωB97M-V": 1.39, "PBE0-D3(BJ)": 1.86, "r²SCAN-D4": 2.19, "B2GP-PLYP-D3(BJ)": 1.47, "CCSD(T)": 1.57}, {"member": "e⁻ + Mn(O2CH) → Mn + O2CH⁻ (X = O2CH, formato)", "ωB97M-V": 0.13, "PBE0-D3(BJ)": 0.52, "r²SCAN-D4": 0.83, "B2GP-PLYP-D3(BJ)": 0.26, "CCSD(T)": 0.38}, {"member": "e⁻ + Mn(OAc) → Mn + OAc⁻ (X = OAc, acetato)", "ωB97M-V": 0.33, "PBE0-D3(BJ)": 0.75, "r²SCAN-D4": 1.05, "B2GP-PLYP-D3(BJ)": 0.47, "CCSD(T)": 0.58}, {"member": "e⁻ + Mn(iPr-amd) → Mn + iPr-amd⁻ (X = iPr-amd, N,N'-diisopropylacetamidinato)", "ωB97M-V": 0.65, "PBE0-D3(BJ)": 1.14, "r²SCAN-D4": 1.36, "B2GP-PLYP-D3(BJ)": 0.85}], "agreement": {"margin": 0.05, "all methods": {"on_each_member's_sign": {"agree": 12, "disagree": 2}, "on_each_pair's_order": {"agree": 81, "disagree": 1, "too_close_to_tell": 9}}, "PBE0-D3(BJ) against ωB97M-V": {"on_each_member's_sign": {"agree": 13, "disagree": 1}, "on_each_pair's_order": {"agree": 84, "disagree": 0, "too_close_to_tell": 7}, "mean_difference": 0.469, "mean_absolute_difference_as_percent_of_the_mean_size": 74.4, "mean_absolute_difference_in_changes_between_members_as_percent_of_their_mean_size": 4.9}, "r²SCAN-D4 against ωB97M-V": {"on_each_member's_sign": {"agree": 12, "disagree": 2}, "on_each_pair's_order": {"agree": 83, "disagree": 1, "too_close_to_tell": 7}, "mean_difference": 0.75, "mean_absolute_difference_as_percent_of_the_mean_size": 118.9, "mean_absolute_difference_in_changes_between_members_as_percent_of_their_mean_size": 8.0}, "B2GP-PLYP-D3(BJ) against ωB97M-V": {"on_each_member's_sign": {"agree": 14, "disagree": 0}, "on_each_pair's_order": {"agree": 84, "disagree": 0, "too_close_to_tell": 7}, "mean_difference": 0.148, "mean_absolute_difference_as_percent_of_the_mean_size": 23.4, "mean_absolute_difference_in_changes_between_members_as_percent_of_their_mean_size": 8.0}, "CCSD(T) against ωB97M-V": {"on_each_member's_sign": {"agree": 13, "disagree": 0}, "on_each_pair's_order": {"agree": 71, "disagree": 0, "too_close_to_tell": 7}, "mean_difference": 0.229, "mean_absolute_difference_as_percent_of_the_mean_size": 36.4, "mean_absolute_difference_in_changes_between_members_as_percent_of_their_mean_size": 10.7}}}, {"quantity": "the threshold at 0 K of dissociative ionisation, in eV", "methods_and_checks": ["A threshold is the least energy that an electron has to bring for the parts at rest, with no barrier or resonance calculated, and a negative one means that the step gives out energy. Single points in PySCF, in a triple-zeta basis with diffuse functions (quadruple zeta for CCSD(T)), on ωB97X-D3(BJ) structures, with a shared spin–orbit shift and, unless the value is vertical, zero-point energy. A member may never have been made. Each ion has the lowest form that any start reached. Other isomers weren't searched for, and may lie lower. The check that follows covers only the members that are marked as within it. On 16 measured thresholds of dissociative ionisation (of halomethanes, three hydrides and three carbonyls), ωB97M-V is off by a mean of 0.25 eV (2.1%), which passes the limit of 3% that was set beforehand, as do its trends."], "members": [{"member": "e⁻ + MnCp → Mn⁺ + Cp + 2 e⁻ (X = Cp)", "ωB97M-V": 9.75, "PBE0-D3(BJ)": 9.72, "r²SCAN-D4": 9.83, "B2GP-PLYP-D3(BJ)": 9.72, "CCSD(T)": 9.94}, {"member": "e⁻ + Mn(MeCp) → Mn⁺ + MeCp + 2 e⁻ (X = MeCp, methylcyclopentadienyl)", "ωB97M-V": 9.63, "PBE0-D3(BJ)": 9.6, "r²SCAN-D4": 9.7, "B2GP-PLYP-D3(BJ)": 9.61, "CCSD(T)": 9.87}, {"member": "e⁻ + Mn(EtCp) → Mn⁺ + EtCp + 2 e⁻ (X = EtCp, ethylcyclopentadienyl)", "ωB97M-V": 9.65, "PBE0-D3(BJ)": 9.61, "r²SCAN-D4": 9.72, "B2GP-PLYP-D3(BJ)": 9.64, "CCSD(T)": 9.9}, {"member": "e⁻ + Mn(allyl) → Mn⁺ + allyl + 2 e⁻ (X = allyl, allyl)", "ωB97M-V": 8.43, "PBE0-D3(BJ)": 8.41, "r²SCAN-D4": 8.5, "B2GP-PLYP-D3(BJ)": 8.32, "CCSD(T)": 8.51}, {"member": "e⁻ + MnH → Mn⁺ + H + 2 e⁻ (X = H)", "note": "The methods disagree on the spin of MnH: the quintet is lower in ωB97M-V, by up to 0.09 eV. The relaxed MnH is taken as the septet in every method.", "ωB97M-V": 9.01, "PBE0-D3(BJ)": 8.88, "r²SCAN-D4": 8.99, "B2GP-PLYP-D3(BJ)": 8.8, "CCSD(T)": 8.97}, {"member": "e⁻ + MnMe → Mn⁺ + CH3 + 2 e⁻ (X = Me)", "note": "The methods disagree on the spin of MnMe: the quintet is lower in ωB97M-V, by up to 0.18 eV. The relaxed MnMe is taken as the septet in every method.", "ωB97M-V": 8.75, "PBE0-D3(BJ)": 8.67, "r²SCAN-D4": 8.62, "B2GP-PLYP-D3(BJ)": 8.58, "CCSD(T)": 8.73}, {"member": "e⁻ + MnF → Mn⁺ + F + 2 e⁻ (X = F)", "ωB97M-V": 11.96, "PBE0-D3(BJ)": 11.86, "r²SCAN-D4": 12.13, "B2GP-PLYP-D3(BJ)": 11.86, "CCSD(T)": 12.02}, {"member": "e⁻ + MnCl → Mn⁺ + Cl + 2 e⁻ (X = Cl)", "ωB97M-V": 10.89, "PBE0-D3(BJ)": 10.87, "r²SCAN-D4": 11.05, "B2GP-PLYP-D3(BJ)": 10.77, "CCSD(T)": 10.87}, {"member": "e⁻ + MnBr → Mn⁺ + Br + 2 e⁻ (X = Br)", "note": "The spin–orbit shift, which is only rough for a transition metal's ions, is 0.15 eV for this value.", "ωB97M-V": 10.23, "PBE0-D3(BJ)": 10.31, "r²SCAN-D4": 10.49, "B2GP-PLYP-D3(BJ)": 10.21, "CCSD(T)": 10.27}, {"member": "e⁻ + MnI → Mn⁺ + I + 2 e⁻ (X = I)", "note": "The spin–orbit shift, which is only rough for a transition metal's ions, is 0.29 eV for this value.", "ωB97M-V": 9.53, "PBE0-D3(BJ)": 9.65, "r²SCAN-D4": 9.77, "B2GP-PLYP-D3(BJ)": 9.55, "CCSD(T)": 9.55}, {"member": "e⁻ + Mn(OH) → Mn⁺ + OH + 2 e⁻ (X = OH, hydroxo)", "ωB97M-V": 10.66, "PBE0-D3(BJ)": 10.56, "r²SCAN-D4": 10.76, "B2GP-PLYP-D3(BJ)": 10.57, "CCSD(T)": 10.75}, {"member": "e⁻ + Mn(O2CH) → Mn⁺ + O2CH + 2 e⁻ (X = O2CH, formato)", "ωB97M-V": 11.19, "PBE0-D3(BJ)": 10.98, "r²SCAN-D4": 10.99, "B2GP-PLYP-D3(BJ)": 11.23, "CCSD(T)": 11.35}, {"member": "e⁻ + Mn(OAc) → Mn⁺ + OAc + 2 e⁻ (X = OAc, acetato)", "ωB97M-V": 11.13, "PBE0-D3(BJ)": 10.89, "r²SCAN-D4": 10.88, "B2GP-PLYP-D3(BJ)": 10.99, "CCSD(T)": 11.23}, {"member": "e⁻ + Mn(iPr-amd) → Mn⁺ + iPr-amd + 2 e⁻ (X = iPr-amd, N,N'-diisopropylacetamidinato)", "ωB97M-V": 10.11, "PBE0-D3(BJ)": 10.05, "r²SCAN-D4": 10.11, "B2GP-PLYP-D3(BJ)": 10.2}], "agreement": {"margin": 0.05, "all methods": {"on_each_member's_sign": {"agree": 14, "disagree": 0}, "on_each_pair's_order": {"agree": 84, "disagree": 3, "too_close_to_tell": 4}}, "PBE0-D3(BJ) against ωB97M-V": {"on_each_member's_sign": {"agree": 14, "disagree": 0}, "on_each_pair's_order": {"agree": 87, "disagree": 0, "too_close_to_tell": 4}, "mean_difference": -0.0614, "mean_absolute_difference_as_percent_of_the_mean_size": 0.9, "mean_absolute_difference_in_changes_between_members_as_percent_of_their_mean_size": 9.2}, "r²SCAN-D4 against ωB97M-V": {"on_each_member's_sign": {"agree": 14, "disagree": 0}, "on_each_pair's_order": {"agree": 86, "disagree": 3, "too_close_to_tell": 2}, "mean_difference": 0.0443, "mean_absolute_difference_as_percent_of_the_mean_size": 1.3, "mean_absolute_difference_in_changes_between_members_as_percent_of_their_mean_size": 14.7}, "B2GP-PLYP-D3(BJ) against ωB97M-V": {"on_each_member's_sign": {"agree": 14, "disagree": 0}, "on_each_pair's_order": {"agree": 89, "disagree": 0, "too_close_to_tell": 2}, "mean_difference": -0.0621, "mean_absolute_difference_as_percent_of_the_mean_size": 0.8, "mean_absolute_difference_in_changes_between_members_as_percent_of_their_mean_size": 8.4}, "CCSD(T) against ωB97M-V": {"on_each_member's_sign": {"agree": 13, "disagree": 0}, "on_each_pair's_order": {"agree": 76, "disagree": 0, "too_close_to_tell": 2}, "mean_difference": 0.0885, "mean_absolute_difference_as_percent_of_the_mean_size": 1.0, "mean_absolute_difference_in_changes_between_members_as_percent_of_their_mean_size": 9.2}}}]}